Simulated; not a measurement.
{"formula": "RbNpCl2F6", "space_group": "Immm", "property": "Bader charges", "method": {"name": "r²SCAN+rVV10, with Bader's analysis of the density", "program": "our DFT code", "known_error": "In our tests on over 100 crystals, our DFT code's and VASP's mean charges of an element differed by 0.01 e in the median, and by about 0.3 e at most, in perchlorates, where our DFT code's match a calculation with all the electrons."}, "notes": ["A Bader charge is not an oxidation state: in a salt it's usually smaller, and in an alloy it also counts how the atoms share the space.", "Our own script averages the atoms' charges, and gives any maximum of the density on a bond between two like atoms of a non-metal or metalloid to those atoms.", "The values leave out spin–orbit coupling.", "The remaining notes are on the crystal's structure and ground state.", "A partly filled 5f shell has several states in r²SCAN, and a calculation can end in one that is up to 0.1 eV per atom above the lowest, with another gap and another ranking of the magnetic orders.", "The ground state's moments on neptunium are the spins alone, without the orbital moments that spin–orbit coupling brings. The real moments on neptunium, and their order, may be quite different, or they may vanish.", "r²SCAN puts the filled 5f levels of neptunium too high and the empty ones too low, so the real gap may be much wider than r²SCAN's, as it was by 1.5 to 2 eV in our tests of three dioxides.", "r²SCAN+rVV10 can choose the wrong magnetic order, or give one to a crystal that really has none."], "caution": "The crystal's structure or ground state is in some doubt; see the notes after the results.", "values": {"mean_charges_e": {"Rb": 0.93, "Np": 3.02, "Cl": 0.02, "F": -0.66}, "mean_basin_volumes_Å3": {"Rb": 25.8, "Np": 15.2, "Cl": 27.5, "F": 17.6}}, "structure": {"cell": {"a": 6.371, "b": 7.842, "c": 9.573}, "sites": [["Rb", "2a", 0, 0, 0], ["Np", "2c", 0.5, 0.5, 0], ["Cl", "4j", 0.5, 0, 0.1044], ["F", "4i", 0, 0, 0.2816], ["F", "8n", 0.2633, 0.3215, 0]], "relaxed_in": "r²SCAN+rVV10", "starting_structure": "a calculated one from the Alexandria database"}, "ground_state": {"method": "r²SCAN+rVV10", "program": "our DFT code", "energy_above_hull_meV_per_atom": 77, "magnetic_order": "ferromagnetic", "kind_of_order_is_decided_in_this_method": false}, "notes_on_the_results": {"notes": ["The basins leave out 16% of the cell, where the density is under 0.001 electrons per bohr³.", "The remaining notes are on the crystal's structure and ground state.", "The crystal's relaxation began in space group Pmmn with 20 atoms in the primitive cell, and ended within 0.03 Å of the higher symmetry of space group Immm.", "The crystal's strongest bonds, judged by their lengths, formed layers before its relaxation, and now form a three-dimensional network.", "The magnetic order is undecided, since the lowest states are too close to rank with confidence."]}, "run_times": {"this_property": ["Our DFT code, r²SCAN+rVV10 single point with Bader charges, 2 runs (20 atoms, 80 k-points, spin-polarised): 28 to 74 s each on 16 vCPUs."]}}